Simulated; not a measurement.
{"formula": "La2Ir3AgGe4", "space_group": "P-4m2", "property": "electric field gradients and quadrupole couplings", "method": {"name": "r²SCAN", "program": "dft", "known_error": "These runs use's own PAW data, which differ from the ground state's."}, "notes": ["The gradients are for atoms at rest. Vzz is the tensor's principal value of largest size. A coupling is the size of eQVzz/h, for the isotope's tabulated quadrupole moment Q (Stone, IAEA, INDC(NDS)-0833, 2021). A site's number counts its element's sites in the structure's order.", "Spin–orbit coupling is left out, which can move the gradients at and beside Ir. In our tests it moved some heavy elements' by next to nothing, and Bi's in Bi₂Se₃ by over half."], "caution": "Some of these results are doubtful; see the notes after them.", "structure": {"cell": {"a": 4.372, "c": 10.099}, "sites": [["La", "2g", 0, 0.5, 0.2603], ["Ir", "1a", 0, 0, 0], ["Ir", "2g", 0, 0.5, 0.6214], ["Ag", "1b", 0.5, 0.5, 0], ["Ge", "1c", 0.5, 0.5, 0.5], ["Ge", "1d", 0, 0, 0.5], ["Ge", "2g", 0, 0.5, 0.863]], "relaxed_in": "r²SCAN", "starting_structure": "a calculated one from the Alexandria database"}, "values": {"sites": {"La": {"Vzz_1e21_V_per_m2": 5.19, "asymmetry": 0.88, "isotope": "139La", "quadrupole_coupling_size_MHz": 25.9, "highest_NQR_line_MHz": 5.08}, "Ir1": {"Vzz_1e21_V_per_m2": -8.04, "asymmetry": 0.0, "Vzz_axis": "along c", "isotope": "191Ir", "quadrupole_coupling_size_MHz": 159, "highest_NQR_line_MHz": 79.3}, "Ir2": {"Vzz_1e21_V_per_m2": 2.51, "asymmetry": 0.2, "Vzz_axis": "at right angles to c", "isotope": "191Ir", "quadrupole_coupling_size_MHz": 49.6, "highest_NQR_line_MHz": 24.9}, "Ag": {"Vzz_1e21_V_per_m2": 7.03, "asymmetry": 0.0}, "Ge1": {"Vzz_1e21_V_per_m2": -5.24, "asymmetry": 0.0, "isotope": "73Ge", "quadrupole_coupling_size_MHz": 24.8, "highest_NQR_line_MHz": 4.14}, "Ge2": {"Vzz_1e21_V_per_m2": -5.29, "asymmetry": 0.0, "isotope": "73Ge", "quadrupole_coupling_size_MHz": 25.1, "highest_NQR_line_MHz": 4.18}, "Ge3": {"Vzz_1e21_V_per_m2": 4.87, "asymmetry": 0.52, "isotope": "73Ge", "quadrupole_coupling_size_MHz": 23.1, "highest_NQR_line_MHz": 3.76}}}, "ground_state": {"method": "r²SCAN", "program": "dft", "energy_above_hull_meV_per_atom": 61, "magnetic_order": "none"}, "notes_on_the_results": {"notes": ["By Löwdin's projections in the DFT code, Ir1's d orbitals hold 8.13 electrons, and dxy + dx²−y² − (dxz + dyz)/2 − dz² is −0.13, with z along the axis of Vzz; Ir2's d orbitals hold 8.09 electrons, and dxy + dx²−y² − (dxz + dyz)/2 − dz² is +0.03, with z along the axis of Vzz. These counts move charge from anions to cations, so they compare only between sites with like neighbours, and to about 0.03 electron. A positive imbalance makes Vzz more positive, but uneven p orbitals, which aren't counted, often outweigh it.", "The gradient at Ir1 and Ir2 is less sure than the known error says.", "At La, Ag, Ge1, Ge2 and Ge3, a coarser mesh of k-points may change the gradient by up to a quarter, or by 0.04 × 10²¹ V/m² where it is small.", "Where the asymmetry is near 1, Vzz's sign and axis say little."]}, "run_times": {"this_property": ["r²SCAN single point with electric field gradients (10 atoms, 2,028 k-points): 3.2 min on 4 vCPUs (Intel Xeon).", "r²SCAN single point with electric field gradients on a coarser k-mesh as a check (10 atoms, 968 k-points): 1.9 min on 4 vCPUs (Intel Xeon).", "r²SCAN single point (10 atoms, 486 k-points): 56 s on 4 vCPUs (AMD EPYC).", "Together these used 24 vCPU-minutes."]}}